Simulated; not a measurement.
{"formula": "Sr2AuO3", "space_group": "Immm", "property": "optical response and colour of a metal", "method": {"name": "r²SCAN", "program": "dft", "known_error": "In our tests on 21 metals, its reflectance near 633 nm missed the measured one by 4 percentage points in the median, but by 19 to 28 in copper, TiN and AuAl₂, and in an earlier test by 38 in VN."}, "notes": ["The spectrum is that of independent particles, without local fields or spin–orbit coupling. The free electrons' damping isn't calculated, but taken as 0.1 eV. The transitions between bands are smeared by 0.1 eV, and their lifetimes, which would smooth peaks and dips, are left out.", "The lowest plasmon is taken as the first energy at which ε₁ rises through zero with an ε₂ under 2, or under 5 if that zero is sharp."], "caution": "Some of these results are doubtful; see the notes after them.", "structure": {"cell": {"a": 3.494, "b": 4.316, "c": 12.733}, "sites": [["Sr", "4i", 0, 0, 0.3532], ["Au", "2a", 0, 0, 0], ["O", "2d", 0.5, 0, 0.5], ["O", "4i", 0, 0, 0.163]], "relaxed_in": "r²SCAN", "starting_structure": "a calculated one from the Alexandria database"}, "values": {"unscreened_plasma_energy_of_free_electrons_eV": 3.33, "least_unscreened_plasma_energy_over_polarisations_eV": 0.08, "polarisation_of_plasmon_and_onset": "along b", "lowest_plasmon_eV": null, "interband_onset_eV": 2.11, "reflectance_percent": {"450 nm": 20, "550 nm": 21, "633 nm": 38, "650 nm": 40}, "permittivity_at_633_nm": {"ε1": 2.6, "ε2": 0.27}, "interband_ε2": {"0.5 eV": 0.0, "0.75 eV": 0.0, "1 eV": 0.0, "1.25 eV": 0.0, "1.5 eV": 0.02, "2 eV": 0.18, "3 eV": 0.9, "5 eV": 5.2}, "colour_CIELAB": {"L*": 56, "a*": 13, "b*": 8, "C*": 15}, "sunlight_absorbed_by_an_opaque_piece_percent": 66, "daylight_through_a_10_nm_film_percent": 82, "width_of_hyperbolic_range_eV": 1.8, "absorption_of_a_small_sphere_in_water_um2_per_um3": {"400 to 700 nm": 21, "700 to 1350 nm": 1.6}, "mean_interband_ε2_from_800_to_2500_nm": 0.0}, "ground_state": {"method": "r²SCAN", "program": "dft", "energy_above_hull_meV_per_atom": 81, "magnetic_order": "none", "kind_of_order_is_decided_in_this_method": false}, "notes_on_the_results": {"notes": ["A reflectance is a flat surface's at normal incidence, and the colour is that of its mirror reflection in daylight. They and ε are means over polarisations. The film is free-standing, and the sunlight is AM1.5G. The sphere is far smaller than the wavelength, and a value for a range is a mean over photon energy.", "The crystal is so anisotropic that the film is calculated from the whole tensor of ε, and not from its mean. The film's value is the daylight that passes through flat grains which are much wider than the wavelength, averaged over all their orientations, for unpolarised light that falls face on. A single crystal 10 nm thick would pass 71 to 92%, depending on its orientation. A film whose grains are far smaller than its thickness would pass 81%, by Bruggeman's effective medium. We haven't tested either model of the grains against a measured film, and grains of a size between them can give a value outside both.", "The free electrons' plasma energy is 3.33 eV (0.2 along a, 5.8 along b and 0.1 along c). The plasmon is given for light polarised along b, where the crystal conducts best. That polarisation's ε₁ first rises through zero at 2.91 eV, but with an ε₂ of 2.0 that is too damped to count as a plasmon. With such a loss a zero counts only if its width is under a fifth of its energy, and this one's width is 1.92 eV. That polarisation has no plasmon up to 24 eV. By axis, the lowest plasmons are: none under 8 eV along a, none under 8 eV (a zero at 2.91 eV is too damped) along b and 5.76 eV along c.", "Up to 8 eV, the mean ε₂ of the transitions between bands has local peaks of 6.9 at 5.2 eV, 3.4 at 6.7 eV and 3.5 at 7.7 eV. For light polarised along b, the ε₂ of the transitions between bands first reaches 1 at 2.11 eV.", "At 633 nm, by axis, ε is 4.8 + 0.15i along a, −2.9 + 0.66i along b and 5.8 + 0.01i along c. Depending on the polarisation, it reflects 14% along a, 82% along b and 17% along c, a contrast of 68 points.", "Between 0.5 and 5 eV, a small sphere of it in water absorbs with its most prominent peak at 1.91 eV, where its cross-section for each volume is 117 μm² per μm³ and ε is −3.5 + 0.58i for the polarisation that absorbs most. The sphere's plasmon needs ε₁ near −3.5 and a small ε₂.", "From 0.3 eV, the lowest energy that is looked at, to 2.10 eV the crystal is hyperbolic: ε₁ is negative for one polarisation and positive for another, and in both larger in size than ε₂. The loss matters least at 1.43 eV, where ε is 4.7 + 0.03i along a, −11 + 1.1i along b and 5.5 + 0.00i along c. Its upper end is set by the negative ε₁, and just beyond it ε is −1.3 + 1.4i along b.", "Its free electrons move almost only along one direction. Such a metal often opens a gap by a Peierls distortion, which needs a larger cell or less symmetry than the relaxation allows."]}, "run_times": {"this_property": ["r²SCAN single point with independent-particle optics (6 atoms, 640 k-points, 320-point k-mesh for the optics, 69 bands, k·p interpolation between the k-points): 45 s on 4 vCPUs (AMD EPYC)."]}}